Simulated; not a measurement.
{"material": "amorphous Si₅₆Ca₃₂Y₁₂ oxide", "nominal_atomic_percent": {"Ca": 12.21, "O": 61.83, "Si": 21.37, "Y": 4.58}, "how_its_cells_were_made": "The learned potential PET-MAD-S 1.6 cooled 6 melts of about 98 atoms (starting temperature 3500 to 4200 K) at 77 to 92 K/ps, with its pressure corrected to DFT's, to 45% of their starting temperature, and then to 300 K in a few ps. VASP, in r²SCAN+rVV10 without spin, then relaxed each glass's atoms and volume at 0 K. Springs kept the hot anions from pairing. So fast a quench leaves more disorder than a real glass has, and the composition may really crystallise or unmix.", "cell": "Number 4 of 6. One cell's values scatter about the glass's.", "atoms_in_the_cell": {"Ca": 12, "O": 60, "Si": 21, "Y": 4}, "structure": {"method": "A learned potential's quench, last relaxed in r²SCAN+rVV10 by our DFT code.", "cubic_cell_side_angstrom": 10.787, "positions_angstrom": {"Ca": [[6.21, 6.07, 6.05], [6.72, 0.64, 3.36], [10.55, 2.16, 3.34], [0.07, 4.02, 6.15], [9.08, 9.39, 1.38], [9.62, 10.63, 7.38], [8.01, 3.31, 8.09], [4.48, 1.82, 9.34], [8.12, 2.12, 0.3], [5.4, 4.24, 2.7], [2.1, 8.15, 0.19], [1.72, 0.76, 6.27]], "O": [[7.02, 2.77, 3.63], [1.82, 3.55, 1.38], [2.32, 4.46, 6.07], [3.46, 3.53, 8.47], [9.59, 3.28, 9.83], [6.41, 3.33, 9.74], [5.15, 8.02, 7.85], [6.17, 1.76, 7.54], [1.12, 4.07, 9.34], [1.62, 6.03, 0.94], [9.36, 7.41, 3.56], [6.91, 8.13, 4.54], [9.56, 5.22, 7.9], [0.82, 9.68, 7.65], [3.74, 5.14, 4.21], [4.18, 0.87, 2.27], [0.72, 7.43, 9.29], [6.95, 5.94, 9.69], [3.8, 2.54, 0.47], [7.16, 7.79, 1.96], [7.04, 8.66, 10.22], [8.42, 6.75, 6.04], [0.0, 2.23, 7.66], [8.84, 10.47, 3.33], [5.45, 0.7, 5.17], [7.11, 5.31, 3.91], [8.24, 0.94, 8.84], [5.01, 5.03, 0.56], [2.6, 7.75, 7.39], [5.83, 10.78, 9.41], [3.4, 3.01, 3.21], [7.32, 4.0, 6.12], [4.84, 6.96, 2.89], [4.34, 5.62, 7.31], [0.03, 7.27, 6.83], [0.48, 9.86, 0.49], [1.3, 4.83, 3.56], [9.92, 1.19, 1.29], [8.97, 7.01, 0.2], [3.47, 6.69, 9.61], [4.51, 7.46, 5.31], [4.68, 9.58, 0.58], [10.4, 0.63, 5.26], [7.06, 0.01, 0.98], [4.51, 3.17, 6.08], [0.49, 9.45, 3.68], [7.01, 10.06, 7.07], [7.42, 4.35, 1.08], [3.86, 0.75, 7.17], [8.63, 7.62, 8.47], [0.86, 1.46, 10.04], [9.26, 9.14, 5.51], [1.68, 1.12, 1.8], [2.8, 9.88, 4.98], [9.35, 3.82, 4.39], [2.78, 9.33, 2.32], [10.29, 4.81, 1.56], [2.29, 7.44, 3.89], [1.49, 2.61, 4.78], [5.34, 9.49, 3.11]], "Si": [[7.82, 7.3, 9.87], [6.88, 0.39, 8.18], [6.09, 8.01, 3.08], [1.06, 8.1, 7.83], [2.07, 9.07, 3.82], [6.18, 9.92, 10.76], [0.54, 0.67, 0.67], [9.97, 10.14, 4.4], [0.21, 2.71, 9.2], [4.19, 10.08, 2.08], [6.4, 4.67, 10.64], [2.99, 2.16, 1.83], [3.61, 4.19, 7.03], [1.07, 4.87, 1.95], [3.74, 6.75, 4.12], [2.47, 3.89, 4.35], [8.52, 7.85, 4.83], [7.74, 3.89, 4.56], [9.39, 6.71, 7.35], [3.91, 7.05, 8.12], [4.99, 1.63, 6.37]], "Y": [[10.49, 5.54, 10.1], [8.51, 5.91, 2.25], [4.81, 9.46, 6.19], [3.05, 4.6, 10.44]]}}, "density": {"method": "The volume that VASP's r²SCAN+rVV10 gave after the learned potential's quench.", "known_error": "It was 4% from the measured density (root mean square) in 45 oxide glasses and dense films.", "g_per_cm3": 3.16}, "thermal_conductivity": {"method": "Calculated by the harmonic theory of Allen and Feldman, in r²SCAN+rVV10 without spin, by our plane-wave PAW DFT code. That relaxed the cell's atoms again at its volume, to 0.003 eV/Å, and found its force constants by perturbation theory, at 500 eV and Γ. They were interpolated to 4×4×4 wavevectors, with the long-ranged forces of the Born charges. A mode's diffusivity sums its couplings to the others by the heat flux, and we gave that sum's delta function a Gaussian's standard deviation of 1.3 meV, which is four spacings of the lower half of the modes. The modes have Bose–Einstein statistics, and the structure is frozen at every temperature. Anharmonicity, the long free paths of sound waves, any electrons' heat and a film's interfaces are left out.", "known_error": "It usually reads low, and it failed its check on films. For about 55 bulk oxide glasses at room temperature, it gave a median 0.8 of the measured value, and 0.65 to 1.1 for eight in ten. About a quarter of those were measured as diffusivities, which we multiplied by our own heat capacities. For 19 oxide and nitride films the median was 0.8 too, but that range was 0.5 to 1.6, and it predicted the changes between one laboratory's films no better than assuming none. In–Zn and In–Ga–Zn oxides read 0.45 to 0.75, and no oxide of Hf or Zr could be checked. Other temperatures are nearly unchecked, and the cold values can be much lower still, as Si₃N₄'s was at 100 K.", "at_300_k_w_per_m_k": 0.841, "along_x_y_and_z_at_300_k_w_per_m_k": [0.852, 0.85, 0.82], "by_temperature_w_per_m_k": {"100 K": 0.448, "150 K": 0.61, "200 K": 0.715, "250 K": 0.788, "300 K": 0.841, "400 K": 0.911, "500 K": 0.954, "600 K": 0.981}}, "dielectric_response": {"method": "Perturbation theory in r²SCAN+rVV10 by our DFT code, on a shifted 2×2×2 mesh, with the ions' part from the harmonic modes at Γ. One soft mode can dominate that part in a cell.", "known_error": "These weren't themselves checked against measurements. In 356 oxide cells both constants were a median 2% above those of a method in VASP, whose static constant erred by about 25% against measured oxides. That one was 1.6 to 1.8 times too high for five of nine films with much La or Zr, and only 0.4 to 0.6 of the four highest measured constants, those of Nb₂O₅, SrTa₂O₆, LaLuO₃ and a bismuth borate.", "electronic_dielectric_constant": 2.8, "static_dielectric_constant": 9.95, "mean_born_charges_e": {"Ca": 2.4, "O": -1.83, "Si": 3.16, "Y": 3.61}}, "run_times": ["r²SCAN+rVV10 relaxation, perturbation theory with a field and Allen–Feldman sums in our DFT code (97 atoms): 395 s on 16 vCPUs (AMD EPYC)."]}